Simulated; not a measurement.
{"reaction": "[Cr(H₂O)₆]³⁺ + C₃H₄N₂ ⇌ [Cr(C₃H₄N₂)(H₂O)₅]³⁺ + H₂O", "what": "Binding of C₃H₄N₂, to give Cr(III) with 1 × imidazole, at a net charge of +3", "ligand": {"name": "imidazole", "as_a_neutral_molecule": "C₃H₄N₂", "SMILES_without_its_movable_protons,_and_with_its_donors_numbered": "c1c[n-:1]c[n:2]1"}, "about": "An equilibrium in water at 25 °C and infinite dilution, of the sort that decides what wet etches, cleans and polishes dissolve and keep in solution. A complex here has one central atom, and is given in its lowest form found, with whatever number of bound waters that has. Ions and ligands are crossed to fill series, so many of these species would really precipitate, polymerise or react further, or form too slowly to be seen, and none of that is considered.", "series": ["Binding of C₃H₄N₂, to give M(III) with 1 × imidazole, at a net charge of +3", "Binding of L, with a charge of 0, to give Cr(III) with 1 × L, at a net charge of +3", "Binding of C₃H₄N₂, to give Cr(III) with n × imidazole, at a net charge of +3"], "method": {"solvent": "There are two models of the water, both inside a continuum. The fuller one gives each solute 12 explicit outer waters, beyond any that are bound to its centre. The other has no outer waters. The continuum has no hydrogen bonds, and hydrates small or highly charged ions too weakly, so without outer waters a reaction that neutralises charge is often too favourable by many powers of ten.", "structures": "The learned potential OrbMol-v2, with a cheap continuum and corrections from DFT, searched the number of bound waters, the donors, the protons' places, the shape and the conformation. The lowest forms were then relaxed in B3LYP-D4 by PySCF, in C-PCM water with SMD's radii, with def2-SVP on H to F, def2-TZVP on heavier atoms (less the main groups' f functions), and diffuse functions on N, chalcogens and halogens. They were ranked by their free energy in ωB97M-V, the main method, less 8 kJ/mol for each bound water, which is our estimate of its gain from outer waters. The lowest was given outer waters, as were any close second and any likely form with one or two more bound waters, which may last only among outer ones. The lowest of those was then taken, by that method and the potential's vibrations, or by DFT's own where those were in doubt. It's used in every method. The model with no outer waters uses the form from which that cluster was begun, which needn't be its own lowest. Except under its clusters, a species is described below as it is with no outer waters.", "outer_waters": "The learned potential searched about 250 arrangements of the outer waters on that form, and B3LYP-D4 relaxed the whole of the likeliest cluster in which the solute keeps its protons and ligands. Its vibrations are from one-sided differences of DFT's forces, less the potential's estimate of their anharmonic error. A solute X has the chemical potential of X(H₂O)₁₂, less that of (H₂O)₁₂ at a twelfth of the liquid's concentration. One minimum so stands for the liquid's many arrangements. Bound waters may come off as it relaxes, which leaves more than 12 outer ones, and those further ones are subtracted at water's own chemical potential. The solute's conformation isn't searched again among the waters, so it may keep an inner hydrogen bond that they would really open. A free ligand, or an ion with only water's ligands, usually has the mean of two or three independent searches. Any CCSD(T) value with outer waters is ωB97M-V's, plus what CCSD(T) changes in the reaction without them, in which each proton is for this counted as H₃O⁺ less H₂O. There is none if a species has another form among the waters.", "free_energies": "All methods share the terms for nuclear motion: a rigid rotor with B3LYP-D4's unscaled harmonic vibrations, from differences of its forces, with Grimme's free-rotor entropy for modes under about 100 cm⁻¹. Small imaginary wavenumbers, which waters' nearly free turns often give, count as real. The terms include the spin's multiplicity and the symmetry number, which for a complex and its clusters is that of its donors on the nearest ideal polyhedron, halved if it's chiral and its ligand isn't. A linear complex has the whole molecule's, if that is larger. Other forms, conformers and orbital degeneracy aren't counted. Solutes are at 1 mol/L, and water is the pure liquid.", "energies": "Final energies are single points by PySCF, in the def2-TZVPD basis with density fitting, in SMD's continuum of water at 25 °C, with SMD18's radii for Br and I and at least 2 Å for each metal. Elements past Kr have def2's scalar-relativistic core potentials, and there is no other relativity, no spin–orbit coupling and no counterpoise correction. The second continuum is C-PCM, with 1.2 times the van der Waals radii (1.32 Å for H, and at least 2.4 Å for metals) and no surface tensions. The values in a vacuum are on the same structures. There most ions with two or more negative charges don't bind their last electrons, which only the basis holds in. Open shells are unrestricted. Several fillings of the centre's open shell were tried where its levels lie close.", "water": "With outer waters, a water molecule's chemical potential is the step from (H₂O)₁₂ to (H₂O)₁₃, by the means of about 16 searches of each. Without them, it's that of one molecule in the continuum, at 55.34 mol/L.", "properties": "Charges, spins and Wiberg's bond orders are of ωB97M-V's orbitals in SMD, in intrinsic atomic orbitals that are built on the free atoms' Hartree–Fock orbitals. The frontier levels are that calculation's too, where the lowest empty one is often a diffuse state, and the dipole is about the centre of mass.", "tests": "Of 464 species that were searched again with twice the starts, 13 came out over 14 kJ/mol lower with outer waters, which is 2.5 powers of ten in a constant, and 13 as much higher. The largest fall was 25 kJ/mol. Of 925 searches of outer waters on ions that had several, 1 ended over 25 kJ/mol above their middle one, or the lower of two. Such a stray is left out, but wouldn't be noticed in a complex with a ligand, which nearly always has only one. In 189 reactions with no outer waters, ωB97M-V/def2-QZVPPD was 2.9 kJ/mol from the main method on average (4.2% of their free energies' mean size). In 189 reactions with no outer waters, ωB97M-V by Psi4 was 0.9 kJ/mol from the main method on average (1.3% of their free energies' mean size).", "runs": "The runs below include those on rival forms, whose warnings needn't apply to the forms that are used."}, "results": [{"model": "with 12 outer waters", "equation": "[Cr(H₂O)₆]³⁺ + C₃H₄N₂ ⇌ [Cr(C₃H₄N₂)(H₂O)₅]³⁺ + H₂O", "known_error": "Against 553 binding constants that were measured, or follow from measured constants, ωB97M-V's values with 12 outer waters were 2.5 powers of ten off on average (50% of their mean size), with a mean error of +1.8. The other methods' average misses were: PBE0-D3(BJ) 3.3, r²SCAN-D4 2.9, CCSD(T) 2.5 (on 131). Between like-charged cases that differ only in the ion or the ligand, the 2741 changes were off by 67% of their measured mean size, and 92% of the 1754 of a power of ten or more had the right sign. Within one oxidation state, the 2708 changes were off by 67% of their measured mean size, and 92% of the 1736 of a power of ten or more had the right sign. The check of ωB97M-V, whose marks were 2 powers of ten, 50% and 85%, was missed. For the 270 with a ligand that we class, like this one, as binding by one donor, the mean error was +0.3, with a standard deviation of 1.9. For the 16 with this ion, the mean error was +0.8, with a standard deviation of 3.0. For the 24 with this ligand, the mean error was +1.0, with a standard deviation of 1.2. Too few have this case's charges to give an error for those.", "scatter": "Independent searches of one solute's outer waters scatter by about 6 kJ/mol, which here is a standard deviation of about 1.3 in the value.", "log₁₀ K of binding": {"ωB97M-V": 5.4, "PBE0-D3(BJ)": 5.3, "r²SCAN-D4": 4.7}, "agreement": "The 3 methods agree in sign, and span 0.7, or 13% of ωB97M-V's value. They share the structures and the model of the water, whose errors aren't in that spread."}, {"model": "with no outer waters", "equation": "[Cr(H₂O)₆]³⁺ + C₃H₄N₂ ⇌ [Cr(C₃H₄N₂)(H₂O)₅]³⁺ + H₂O", "known_error": "Against 553 binding constants that were measured, or follow from measured constants, ωB97M-V's values with no outer waters were 9.3 powers of ten off on average (185% of their mean size), with a mean error of +9.3. The other methods' average misses were: PBE0-D3(BJ) 10.0, r²SCAN-D4 10.1, LC-ωPBE-D3(BJ) 10.4, CCSD(T) 9.1 (on 188). Between like-charged cases that differ only in the ion or the ligand, the 2741 changes were off by 121% of their measured mean size, and 93% of the 1754 of a power of ten or more had the right sign. Within one oxidation state, the 2708 changes were off by 120% of their measured mean size, and 93% of the 1736 of a power of ten or more had the right sign. The check of ωB97M-V, whose marks were 2 powers of ten, 50% and 85%, was missed. For the 270 with a ligand that we class, like this one, as binding by one donor, the mean error was +6.9, with a standard deviation of 5.1. For the 16 with this ion, the mean error was +14.1, with a standard deviation of 9.2. For the 24 with this ligand, the mean error was +1.2, with a standard deviation of 1.1. Too few have this case's charges to give an error for those.", "log₁₀ K of binding": {"ωB97M-V": 6.6, "PBE0-D3(BJ)": 7.5, "r²SCAN-D4": 6.6, "LC-ωPBE-D3(BJ)": 8.2}, "agreement": "The 4 methods agree in sign, and span 1.6, or 24% of ωB97M-V's value. They share the structures and the model of the water, whose errors aren't in that spread.", "in_another_continuum": {"ωB97M-V in C-PCM": 10.2}}], "free_energy's_parts_kJ_per_mol": {"ωB97M-V energy in a vacuum": -248.4, "ωB97M-V SMD solvation": 195.2, "B3LYP-D4 nuclear motion, with spin and symmetry": 15.3, "total with no outer waters": -37.9, "ωB97M-V change to the model with outer waters": 6.9, "total with 12 outer waters": -31.0}, "species": [{"species": "[Cr(H₂O)₆]³⁺", "spin": "quartet", "spins_tried": ["quartet"], "ωB97M-V_⟨S²⟩": 3.763, "coordination_number": 6, "shape": "octahedral", "bonds_to_the_centre": [{"donor": "H₂O", "B3LYP-D4_lengths_Å": [1.988, 1.991, 1.991, 1.993, 1.995, 1.996], "ωB97M-V_bond_orders": [0.37, 0.37, 0.37, 0.37, 0.36, 0.36]}], "ωB97M-V_charges_e": {"Cr": 1.64, "H₂O, on average": 0.23}, "ωB97M-V_spin_on_the_centre": 2.94, "most_positive_proton": {"on": "O", "ωB97M-V_charge_e": 0.457, "B3LYP-D4_bond_length_Å": 0.974}, "ωB97M-V_levels_eV": {"highest filled": -12.449, "lowest empty": -0.584}, "ωB97M-V_dipole_D": 4.31, "ωB97M-V_SMD_solvation_energy_kJ_per_mol": -1988.0, "B3LYP-D4_zero_point_energy_kJ_per_mol": 400.4, "symmetry_number": 24, "searched": {"relaxations by the learned potential": 264, "constitutions ranked by DFT": 5, "forms that DFT began to relax": 3}, "its_clusters_with_outer_waters": [{"hydrogen_bonds_given_to_the_outer_waters": 12, "hydrogen_bonds_taken_from_them": 3, "ωB97M-V_charge_on_them_e": 1.01, "B3LYP-D4_bonds_to_the_centre_Å": {"H₂O": [1.98, 1.987, 1.99, 2.017, 2.017, 2.024]}, "ωB97M-V_chemical_potential_less_that_with_no_outer_waters_kJ_per_mol": -96.3}, {"hydrogen_bonds_given_to_the_outer_waters": 12, "hydrogen_bonds_taken_from_them": 2, "ωB97M-V_charge_on_them_e": 1.02, "B3LYP-D4_bonds_to_the_centre_Å": {"H₂O": [1.986, 1.995, 1.997, 2.0, 2.007, 2.009]}, "ωB97M-V_chemical_potential_less_that_with_no_outer_waters_kJ_per_mol": -104.4}, {"hydrogen_bonds_given_to_the_outer_waters": 12, "hydrogen_bonds_taken_from_them": 2, "ωB97M-V_charge_on_them_e": 1.03, "B3LYP-D4_bonds_to_the_centre_Å": {"H₂O": [1.986, 1.988, 1.999, 2.001, 2.006, 2.012]}, "ωB97M-V_chemical_potential_less_that_with_no_outer_waters_kJ_per_mol": -103.5}]}, {"species": "C₃H₄N₂", "spin": "singlet", "the_ligands'_movable_protons_are_on": {"ring N": 1}, "most_positive_proton": {"on": "N", "ωB97M-V_charge_e": 0.364, "B3LYP-D4_bond_length_Å": 1.018}, "ωB97M-V_most_negative_donor's_charge_e": -0.49, "ωB97M-V_levels_eV": {"highest filled": -8.855, "lowest empty": 1.302}, "ωB97M-V_dipole_D": 5.42, "ωB97M-V_SMD_solvation_energy_kJ_per_mol": -39.2, "B3LYP-D4_zero_point_energy_kJ_per_mol": 186.9, "symmetry_number": 1, "searched": {"relaxations by the learned potential": 132, "constitutions ranked by DFT": 1, "forms that DFT began to relax": 1}, "its_clusters_with_outer_waters": [{"hydrogen_bonds_given_to_the_outer_waters": 1, "hydrogen_bonds_taken_from_them": 1, "ωB97M-V_charge_on_them_e": -0.06, "ωB97M-V_chemical_potential_less_that_with_no_outer_waters_kJ_per_mol": 12.3}, {"hydrogen_bonds_given_to_the_outer_waters": 1, "hydrogen_bonds_taken_from_them": 2, "ωB97M-V_charge_on_them_e": -0.07, "ωB97M-V_chemical_potential_less_that_with_no_outer_waters_kJ_per_mol": 14.3}, {"hydrogen_bonds_given_to_the_outer_waters": 1, "hydrogen_bonds_taken_from_them": 2, "ωB97M-V_charge_on_them_e": -0.08, "ωB97M-V_chemical_potential_less_that_with_no_outer_waters_kJ_per_mol": 11.4}]}, {"species": "[Cr(C₃H₄N₂)(H₂O)₅]³⁺", "spin": "quartet", "spins_tried": ["quartet"], "ωB97M-V_⟨S²⟩": 3.765, "coordination_number": 6, "shape": "octahedral", "opposite_each_other": ["H₂O and H₂O", "H₂O and H₂O", "H₂O and ring N of C₃H₄N₂"], "bonds_to_the_centre": [{"donor": "ring N of C₃H₄N₂", "B3LYP-D4_lengths_Å": [2.004], "ωB97M-V_bond_orders": [0.47]}, {"donor": "H₂O", "B3LYP-D4_lengths_Å": [1.997, 2.0, 2.0, 2.001, 2.028], "ωB97M-V_bond_orders": [0.36, 0.36, 0.36, 0.36, 0.31]}], "ωB97M-V_charges_e": {"Cr": 1.59, "C₃H₄N₂": 0.33, "H₂O, on average": 0.22}, "ωB97M-V_spin_on_the_centre": 2.96, "the_ligands'_movable_protons_are_on": {"ring N": 1}, "most_positive_proton": {"on": "O", "ωB97M-V_charge_e": 0.455, "B3LYP-D4_bond_length_Å": 0.974}, "ωB97M-V_levels_eV": {"highest filled": -9.675, "lowest empty": -0.396}, "ωB97M-V_dipole_D": 10.91, "ωB97M-V_SMD_solvation_energy_kJ_per_mol": -1801.1, "B3LYP-D4_zero_point_energy_kJ_per_mol": 527.9, "symmetry_number": 4, "searched": {"relaxations by the learned potential": 528, "constitutions ranked by DFT": 9, "forms that DFT began to relax": 4}, "B3LYP-D4_harmonic_wavenumbers_cm⁻¹": "31 74 111 116 134 147 154 161 169 178 182 192 200 204 208 237 250 298 386 400 419 429 445 452 468 490 498 505 621 651 686 711 725 741 758 762 768 870 897 930 970 1074 1100 1137 1206 1277 1362 1463 1540 1585 1588 1588 1591 1593 1598 3286 3298 3304 3585 3703 3704 3707 3710 3716 3776 3779 3783 3786 3789", "B3LYP-D4_atoms_Å": "Cr 0.000 0.000 0.000; C -1.660 3.818 -0.432; C -1.754 2.480 -0.165; N -0.490 1.921 -0.294; C 0.348 2.905 -0.632; N -0.333 4.055 -0.723; H -2.406 4.608 -0.441; H -2.621 1.884 0.103; H 1.416 2.806 -0.804; O -0.219 0.246 1.970; O 0.501 -1.946 0.275; O 0.219 -0.272 -1.970; O -1.913 -0.558 -0.171; O 1.933 0.485 0.163; H 1.301 -2.147 0.791; H -0.863 0.900 2.298; H 0.532 0.467 -2.521; H -2.167 -1.065 -0.963; H 2.319 0.523 1.056; H 0.075 4.957 -0.967; H -2.327 -0.995 0.595; H -0.320 -0.553 2.518; H -0.192 -2.561 0.573; H 0.698 -1.069 -2.261; H 2.572 0.023 -0.408", "its_clusters_with_outer_waters": [{"hydrogen_bonds_given_to_the_outer_waters": 10, "hydrogen_bonds_taken_from_them": 1, "ωB97M-V_charge_on_them_e": 0.9, "B3LYP-D4_bonds_to_the_centre_Å": {"ring N of C₃H₄N₂": [2.035], "H₂O": [1.977, 1.993, 2.002, 2.009, 2.032]}, "ωB97M-V_chemical_potential_less_that_with_no_outer_waters_kJ_per_mol": -90.9}], "the_first_cluster's_B3LYP-D4_atoms_Å": "Cr 0.000 0.000 0.000; C -2.408 3.379 -0.761; C -2.195 2.027 -0.696; N -0.904 1.807 -0.247; C -0.348 3.000 -0.045; N -1.233 3.965 -0.345; H -3.275 3.962 -1.058; H -2.865 1.208 -0.935; H 0.663 3.181 0.303; O -0.343 0.110 1.944; O 0.954 -1.789 0.129; O 0.210 -0.060 -1.997; O -1.753 -0.946 -0.197; O 1.752 0.920 0.240; H 1.520 -1.950 0.935; H -0.104 0.942 2.458; H 0.449 0.817 -2.424; H -1.821 -1.493 -1.034; H 2.300 0.712 1.047; H -1.053 4.966 -0.274; H -1.949 -1.579 0.548; H -0.231 -0.680 2.539; H 0.407 -2.623 -0.009; H 0.911 -0.692 -2.294; H 2.371 0.935 -0.542; O -0.059 -2.085 3.429; H 0.883 -2.266 3.191; H -0.094 -2.002 4.394; O 3.317 0.894 -1.926; H 3.207 -0.051 -2.177; H 4.270 1.050 -1.843; O 2.642 1.838 4.563; H 2.635 1.358 5.408; H 3.179 2.630 4.727; O 3.295 0.371 2.350; H 4.232 0.512 2.146; H 3.113 0.902 3.166; O -1.817 -2.637 -2.251; H -1.203 -2.357 -2.948; H -1.306 -3.273 -1.696; O -2.080 -2.814 1.713; H -2.929 -3.011 2.136; H -1.438 -2.633 2.438; O 1.133 2.189 -3.027; H 1.122 2.241 -3.995; H 2.047 1.913 -2.790; O 2.368 -1.662 -2.296; H 2.117 -1.988 -1.408; H 2.518 -2.443 -2.850; O 0.245 2.287 3.268; H 1.061 2.165 3.806; H -0.449 2.529 3.900; O 2.405 -2.174 2.330; H 2.844 -1.290 2.430; H 3.107 -2.842 2.346; O -0.514 -3.947 -0.241; H -0.105 -4.839 -0.119; H -1.156 -3.814 0.490; O 0.614 -6.423 0.070; H 1.508 -6.396 0.446; H 0.718 -6.893 -0.773"}], "run_times": ["a search by a learned potential (OrbMol-v2, with a cheap continuum), with single points by B3LYP-D4 in C-PCM water in PySCF, 4 runs (3 to 25 atoms): 18 to 326 s each on 8 vCPUs (AMD EPYC).", "relaxation of the likeliest forms by B3LYP-D4 in C-PCM water, in PySCF (19 atoms): 407 s on 8 vCPUs (AMD EPYC).", "a search by a learned potential (OrbMol-v2, with a cheap continuum), with single points and forces by B3LYP-D4 in C-PCM water in PySCF, 3 runs (19 to 25 atoms): 285 to 901 s each on 8 vCPUs (AMD EPYC, Intel Xeon).", "relaxation of the likeliest forms by B3LYP-D4 in C-PCM water, in PySCF, 2 runs (3 to 9 atoms): 17 to 33 s each on 4 vCPUs (AMD EPYC).", "vibrations by B3LYP-D4 in C-PCM water, in PySCF, 2 runs (3 to 9 atoms): 5 to 77 s each on 4 vCPUs (AMD EPYC).", "def2-TZVPD single points in PySCF, in four functionals in SMD water, and in ωB97M-V also in C-PCM and a vacuum, 7 runs (3 to 25 atoms): 11 to 1,356 s each on 4 vCPUs (AMD EPYC).", "vibrations by B3LYP-D4 in C-PCM water, in PySCF, 2 runs (19 to 25 atoms): 349 to 1,025 s each on 16 vCPUs (AMD EPYC).", "a search of outer waters by a learned potential (OrbMol-v2, with a cheap continuum), 7 runs (45 to 61 atoms): 605 to 1,430 s each on 32 vCPUs (AMD EPYC, Intel Xeon).", "relaxation with outer waters by B3LYP-D4 in C-PCM water, in PySCF, 6 runs (45 to 55 atoms): 362 to 1,339 s each on 16 vCPUs (AMD EPYC, Intel Xeon).", "vibrations with outer waters by B3LYP-D4 in C-PCM water, in PySCF, 17 runs (45 to 61 atoms): 1,220 to 2,544 s each on 32 vCPUs (AMD EPYC, Intel Xeon).", "def2-TZVPD single points in PySCF, in three functionals in SMD water, 6 runs (45 to 55 atoms): 519 to 2,023 s each on 16 vCPUs (AMD EPYC, Intel Xeon).", "relaxation of the likeliest forms by B3LYP-D4 in C-PCM water, in PySCF (25 atoms): 1,082 s on 16 vCPUs (AMD EPYC).", "relaxation with outer waters by B3LYP-D4 in C-PCM water, in PySCF (61 atoms): 1,546 s on 32 vCPUs (AMD EPYC).", "def2-TZVPD single points in PySCF, in three functionals in SMD water (61 atoms): 1,611 s on 32 vCPUs (AMD EPYC)."]}